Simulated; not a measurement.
{"series": "recombinative desorption, as the face changes (reaction: CH₃* + H* → CH₄(g); crystal: GaAs; cover of the other sites: none)", "what_changes": "the face", "about": "These values are gathered from the members' own records, and the series may have further members that aren't given here. A pair of members is compared in the methods that have both. The methods disagree on it if two put it in opposite orders, each by more than any stated margin, and it's otherwise too close to tell if one is within that margin. Signs are counted likewise. A percentage is null where the mean size is within the margin. Agreement between methods doesn't show that they're right.", "quantities": [{"quantity": "the barrier from the lowest earlier minimum on the surface to the saddle, in eV", "methods_and_checks": ["Plane-wave PAW DFT on slabs in the DFT code, with no zero-point terms. A learned potential proposed the structures, r²SCAN+rVV10 converged them, and any other method is a single point on those. This sort of step missed our check against measurements. Against 6 measured barriers to the desorption of H₂ from Si, Ge and diamond, and of HCl and HBr from Ge, with zero-point terms added and the lowest of our mechanisms for each, r²SCAN+rVV10 was off by 0.33 eV on average (15% of their mean size), and too high in 4. On the same structures the error was 0.34 eV (15%) in HSE06-D3(BJ), 0.43 eV (19%) in rev-vdW-DF2, 0.49 eV (21%) in RPBE. Of 8 differences over 0.3 eV between those cases, r²SCAN+rVV10 had the right sign in 8, and was off by 0.63 eV (39%) on average. Most of the references rest on desorption peaks with an assumed prefactor, and are uncertain by about 15%. The largest misses, on diamond, are each for one mechanism. RPBE has no dispersion term, so can put a state that dispersion binds, as it does a large adsorbed molecule, far too high. The methods' agreement is therefore also counted without it."], "members": [{"member": "(001)-c(4×4)α, at the two atoms of one dimer (Ga–CH₃ and As–H)", "note": "Its own record lists a doubt.", "r²SCAN+rVV10": 1.49, "HSE06-D3(BJ)": 1.58, "rev-vdW-DF2": 1.39, "RPBE": 1.43}, {"member": "(110), at two bonded surface atoms (Ga–CH₃ and As–H)", "note": "Its own record lists a doubt.", "r²SCAN+rVV10": 1.54, "HSE06-D3(BJ)": 1.62, "rev-vdW-DF2": 1.45, "RPBE": 1.48, "ωB97M-V": 1.81}, {"member": "(111)A-2×2, at two bonded surface atoms (Ga–CH₃ and As–H)", "note": "Its own record lists a doubt.", "r²SCAN+rVV10": 1.5, "HSE06-D3(BJ)": 1.56, "rev-vdW-DF2": 1.36, "RPBE": 1.44, "ωB97M-V": 1.76}], "agreement": {"margin": 0.03, "all methods but RPBE": {"on_each_member's_sign": {"agree": 3, "disagree": 0}, "on_each_pair's_order": {"agree": 2, "disagree": 0, "too_close_to_tell": 1}}, "all methods": {"on_each_member's_sign": {"agree": 3, "disagree": 0}, "on_each_pair's_order": {"agree": 2, "disagree": 0, "too_close_to_tell": 1}}, "HSE06-D3(BJ) against r²SCAN+rVV10": {"on_each_member's_sign": {"agree": 3, "disagree": 0}, "on_each_pair's_order": {"agree": 2, "disagree": 0, "too_close_to_tell": 1}, "mean_difference": 0.0767, "mean_absolute_difference_as_percent_of_the_mean_size": 5.1, "mean_absolute_difference_in_changes_between_members_as_percent_of_their_mean_size": 60.0}, "rev-vdW-DF2 against r²SCAN+rVV10": {"on_each_member's_sign": {"agree": 3, "disagree": 0}, "on_each_pair's_order": {"agree": 2, "disagree": 0, "too_close_to_tell": 1}, "mean_difference": -0.11, "mean_absolute_difference_as_percent_of_the_mean_size": 7.3, "mean_absolute_difference_in_changes_between_members_as_percent_of_their_mean_size": 100.0}, "ωB97M-V against r²SCAN+rVV10": {"on_each_member's_sign": {"agree": 2, "disagree": 0}, "on_each_pair's_order": {"agree": 1, "disagree": 0}, "mean_difference": 0.265, "mean_absolute_difference_as_percent_of_the_mean_size": 17.4, "mean_absolute_difference_in_changes_between_members_as_percent_of_their_mean_size": 25.0}, "RPBE against r²SCAN+rVV10": {"on_each_member's_sign": {"agree": 3, "disagree": 0}, "on_each_pair's_order": {"agree": 2, "disagree": 0, "too_close_to_tell": 1}, "mean_difference": -0.06, "mean_absolute_difference_as_percent_of_the_mean_size": 4.0, "mean_absolute_difference_in_changes_between_members_as_percent_of_their_mean_size": 0.0}}}, {"quantity": "the largest rise on the whole way from the reactants to the products, any desorption included, in eV", "methods_and_checks": ["Plane-wave PAW DFT on slabs in the DFT code, with no zero-point terms. A learned potential proposed the structures, r²SCAN+rVV10 converged them, and any other method is a single point on those. This sort of step missed our check against measurements. Against 6 measured barriers to the desorption of H₂ from Si, Ge and diamond, and of HCl and HBr from Ge, with zero-point terms added and the lowest of our mechanisms for each, r²SCAN+rVV10 was off by 0.33 eV on average (15% of their mean size), and too high in 4. On the same structures the error was 0.34 eV (15%) in HSE06-D3(BJ), 0.43 eV (19%) in rev-vdW-DF2, 0.49 eV (21%) in RPBE. Of 8 differences over 0.3 eV between those cases, r²SCAN+rVV10 had the right sign in 8, and was off by 0.63 eV (39%) on average. Most of the references rest on desorption peaks with an assumed prefactor, and are uncertain by about 15%. The largest misses, on diamond, are each for one mechanism. RPBE has no dispersion term, so can put a state that dispersion binds, as it does a large adsorbed molecule, far too high. The methods' agreement is therefore also counted without it."], "members": [{"member": "(001)-c(4×4)α, at the two atoms of one dimer (Ga–CH₃ and As–H)", "note": "Its own record lists a doubt.", "r²SCAN+rVV10": 1.49, "HSE06-D3(BJ)": 1.58, "rev-vdW-DF2": 1.39, "RPBE": 1.43}, {"member": "(110), at two bonded surface atoms (Ga–CH₃ and As–H)", "note": "Its own record lists a doubt.", "r²SCAN+rVV10": 1.54, "HSE06-D3(BJ)": 1.62, "rev-vdW-DF2": 1.45, "RPBE": 1.48, "ωB97M-V": 1.81}, {"member": "(111)A-2×2, at two bonded surface atoms (Ga–CH₃ and As–H)", "note": "Its own record lists a doubt.", "r²SCAN+rVV10": 1.5, "HSE06-D3(BJ)": 1.56, "rev-vdW-DF2": 1.36, "RPBE": 1.44, "ωB97M-V": 1.76}], "agreement": {"margin": 0.03, "all methods but RPBE": {"on_each_member's_sign": {"agree": 3, "disagree": 0}, "on_each_pair's_order": {"agree": 2, "disagree": 0, "too_close_to_tell": 1}}, "all methods": {"on_each_member's_sign": {"agree": 3, "disagree": 0}, "on_each_pair's_order": {"agree": 2, "disagree": 0, "too_close_to_tell": 1}}, "HSE06-D3(BJ) against r²SCAN+rVV10": {"on_each_member's_sign": {"agree": 3, "disagree": 0}, "on_each_pair's_order": {"agree": 2, "disagree": 0, "too_close_to_tell": 1}, "mean_difference": 0.0767, "mean_absolute_difference_as_percent_of_the_mean_size": 5.1, "mean_absolute_difference_in_changes_between_members_as_percent_of_their_mean_size": 60.0}, "rev-vdW-DF2 against r²SCAN+rVV10": {"on_each_member's_sign": {"agree": 3, "disagree": 0}, "on_each_pair's_order": {"agree": 2, "disagree": 0, "too_close_to_tell": 1}, "mean_difference": -0.11, "mean_absolute_difference_as_percent_of_the_mean_size": 7.3, "mean_absolute_difference_in_changes_between_members_as_percent_of_their_mean_size": 100.0}, "ωB97M-V against r²SCAN+rVV10": {"on_each_member's_sign": {"agree": 2, "disagree": 0}, "on_each_pair's_order": {"agree": 1, "disagree": 0}, "mean_difference": 0.265, "mean_absolute_difference_as_percent_of_the_mean_size": 17.4, "mean_absolute_difference_in_changes_between_members_as_percent_of_their_mean_size": 25.0}, "RPBE against r²SCAN+rVV10": {"on_each_member's_sign": {"agree": 3, "disagree": 0}, "on_each_pair's_order": {"agree": 2, "disagree": 0, "too_close_to_tell": 1}, "mean_difference": -0.06, "mean_absolute_difference_as_percent_of_the_mean_size": 4.0, "mean_absolute_difference_in_changes_between_members_as_percent_of_their_mean_size": 0.0}}}, {"quantity": "the reaction energy, in eV", "methods_and_checks": ["Plane-wave PAW DFT on slabs in the DFT code, with no zero-point terms. A learned potential proposed the structures, r²SCAN+rVV10 converged them, and any other method is a single point on those. This sort of step missed our check against measurements. Against 6 measured barriers to the desorption of H₂ from Si, Ge and diamond, and of HCl and HBr from Ge, with zero-point terms added and the lowest of our mechanisms for each, r²SCAN+rVV10 was off by 0.33 eV on average (15% of their mean size), and too high in 4. On the same structures the error was 0.34 eV (15%) in HSE06-D3(BJ), 0.43 eV (19%) in rev-vdW-DF2, 0.49 eV (21%) in RPBE. Of 8 differences over 0.3 eV between those cases, r²SCAN+rVV10 had the right sign in 8, and was off by 0.63 eV (39%) on average. Most of the references rest on desorption peaks with an assumed prefactor, and are uncertain by about 15%. The largest misses, on diamond, are each for one mechanism. RPBE has no dispersion term, so can put a state that dispersion binds, as it does a large adsorbed molecule, far too high. The methods' agreement is therefore also counted without it."], "members": [{"member": "(001)-c(4×4)α, at the two atoms of one dimer (Ga–CH₃ and As–H)", "note": "Its own record lists a doubt.", "r²SCAN+rVV10": -0.23, "HSE06-D3(BJ)": -0.18, "rev-vdW-DF2": -0.39, "RPBE": -0.68}, {"member": "(110), at two bonded surface atoms (Ga–CH₃ and As–H)", "note": "Its own record lists a doubt.", "r²SCAN+rVV10": -0.15, "HSE06-D3(BJ)": -0.09, "rev-vdW-DF2": -0.29, "RPBE": -0.69, "ωB97M-V": -0.09}, {"member": "(111)A-2×2, at two bonded surface atoms (Ga–CH₃ and As–H)", "note": "Its own record lists a doubt.", "r²SCAN+rVV10": -0.43, "HSE06-D3(BJ)": -0.41, "rev-vdW-DF2": -0.63, "RPBE": -0.92, "ωB97M-V": -0.42}], "agreement": {"margin": 0.03, "all methods but RPBE": {"on_each_member's_sign": {"agree": 3, "disagree": 0}, "on_each_pair's_order": {"agree": 3, "disagree": 0}}, "all methods": {"on_each_member's_sign": {"agree": 3, "disagree": 0}, "on_each_pair's_order": {"agree": 2, "disagree": 0, "too_close_to_tell": 1}}, "HSE06-D3(BJ) against r²SCAN+rVV10": {"on_each_member's_sign": {"agree": 3, "disagree": 0}, "on_each_pair's_order": {"agree": 3, "disagree": 0}, "mean_difference": 0.0433, "mean_absolute_difference_as_percent_of_the_mean_size": 16.0, "mean_absolute_difference_in_changes_between_members_as_percent_of_their_mean_size": 14.3}, "rev-vdW-DF2 against r²SCAN+rVV10": {"on_each_member's_sign": {"agree": 3, "disagree": 0}, "on_each_pair's_order": {"agree": 3, "disagree": 0}, "mean_difference": -0.167, "mean_absolute_difference_as_percent_of_the_mean_size": 61.7, "mean_absolute_difference_in_changes_between_members_as_percent_of_their_mean_size": 21.4}, "ωB97M-V against r²SCAN+rVV10": {"on_each_member's_sign": {"agree": 2, "disagree": 0}, "on_each_pair's_order": {"agree": 1, "disagree": 0}, "mean_difference": 0.035, "mean_absolute_difference_as_percent_of_the_mean_size": 12.1, "mean_absolute_difference_in_changes_between_members_as_percent_of_their_mean_size": 17.9}, "RPBE against r²SCAN+rVV10": {"on_each_member's_sign": {"agree": 3, "disagree": 0}, "on_each_pair's_order": {"agree": 2, "disagree": 0, "too_close_to_tell": 1}, "mean_difference": -0.493, "mean_absolute_difference_as_percent_of_the_mean_size": 182.7, "mean_absolute_difference_in_changes_between_members_as_percent_of_their_mean_size": 32.1}}}]}